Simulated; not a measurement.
{"formula": "TiMoB2", "space_group": "Amm2", "property": "electric field gradients and quadrupole couplings", "method": {"name": "r²SCAN", "program": "dft", "known_error": "In our tests on 74 crystals, 83 quadrupole couplings of various elements lay typically 10% from the measured ones, and within 25% four times in five, though small ones can be far off."}, "notes": ["The gradients are for atoms at rest. Vzz is the tensor's principal value of largest size. A coupling is the size of eQVzz/h, for the isotope's tabulated quadrupole moment Q (Stone, IAEA, INDC(NDS)-0833, 2021). A site's number counts its element's sites in the structure's order."], "caution": "Some of these results are doubtful; see the notes after them.", "values": {"sites": {"Ti": {"Vzz_1e21_V_per_m2": 0.44, "asymmetry": 0.27, "isotope": "49Ti", "quadrupole_coupling_size_MHz": 2.64, "highest_NQR_line_MHz": 0.56}, "Mo": {"Vzz_1e21_V_per_m2": 4.7, "asymmetry": 0.43, "isotope": "95Mo", "quadrupole_coupling_size_MHz": 2.5, "highest_NQR_line_MHz": 0.725}, "B1": {"Vzz_1e21_V_per_m2": 0.24, "asymmetry": 0.67, "Vzz_axis": "along a", "isotope": "11B", "quadrupole_coupling_size_MHz": 0.234, "highest_NQR_line_MHz": 0.125}, "B2": {"Vzz_1e21_V_per_m2": -0.14, "asymmetry": 0.9, "Vzz_axis": "along b", "isotope": "11B", "quadrupole_coupling_size_MHz": 0.138, "highest_NQR_line_MHz": 0.078}}}, "structure": {"cell": {"a": 3.075, "b": 3.167, "c": 8.426}, "sites": [["Ti", "2a", 0, 0, 0], ["Mo", "2b", 0.5, 0, 0.293], ["B", "2a", 0, 0, 0.7069], ["B", "2b", 0.5, 0, 0.5883]], "relaxed_in": "r²SCAN", "starting_structure": "a calculated one from the Materials Project"}, "ground_state": {"method": "r²SCAN", "program": "dft", "energy_above_hull_meV_per_atom": 0, "magnetic_order": "none"}, "notes_on_the_results": {"notes": ["By Löwdin's projections, B1's p orbital along the axis of Vzz holds 0.82 electrons, and the two across it 0.92 each on average; B2's p orbital along the axis of Vzz holds 0.92 electrons, and the two across it 0.88 each on average. These counts move charge from anions to cations, so they compare only between sites with like neighbours, and to about 0.03 electron. In our tests an imbalance of under 0.2 electron followed the gradient poorly.", "At Ti and Mo, a coarser mesh of k-points may change the gradient by up to a quarter, or by 0.04 × 10²¹ V/m² where it is small.", "Where the asymmetry is near 1, Vzz's sign and axis say little."]}, "run_times": {"this_property": ["r²SCAN single point with electric field gradients, 2 runs (4 atoms): 13 s (9,600 k-points) and 25 s (24,300 k-points) on 16 vCPUs (AMD EPYC).", "r²SCAN single point (4 atoms, 5,400 k-points): 36 s on 4 vCPUs (AMD EPYC).", "Together these used 13 vCPU-minutes."]}}